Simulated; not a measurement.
{"formula": "Y2CuZn2", "space_group": "C2/m", "property": "orbital make-up of the electronic states", "method": {"name": "r²SCAN, with Löwdin's projections of the states", "program": "our DFT code", "known_error": "In our tests on 61 crystals, our DFT code and VASP agreed within 0.05 eV on a centre and 1 point on a share nine times in ten, but another choice of orbitals often changes a share by 10 to 60% of itself, and typically moves a centre by 0.1 eV, or by 0.3 for an early metal's d and 0.7 for a metal's p."}, "notes": ["Our DFT code projects the states on free atoms' orbitals, made orthogonal by Löwdin's method, and our own script averages over energy, so counts and shares are approximate.", "A shell's centre is the mean energy of the middle 80% of its filled states, over all its element's atoms, and its marks are the means around their 10% and 90% points. Its count includes its share of the bonds, so a formally empty shell has one too.", "In our tests against measurement (in arXiv:1505.05245 and arXiv:2007.11150), r²SCAN put the d states of Zn and Cd 1.6 to 3.2 eV too high.", "Energies are from the Fermi level, and states are counted down to −12 eV, or −17 for Y 4d and Zn 3d. A shell may have gaps between its marks, so its centre is a mean and needn't be a level. Weight in a distant band can pull a mark far out, and the centre too.", "Densities of states are of both spins, and are converged to about 5%, except beside narrow peaks and in dips. Those at the Fermi level are averaged over about 0.1 eV, so beside a steep edge they take in its tail.", "The rest of the states lies in shells that aren't named, such as most elements' outer s, or in no orbital, as between the atoms. Most metals' empty p shells aren't projected on, so their neighbours' counts and shares take in part of that weight.", "The d shell of Y is wide enough to take in part of the neighbours' states, so its weight in the filled states and at the Fermi level can be too high."], "values": {"filled_shells": {"Y 4d": {"electrons_per_atom": 2.4, "centre_eV": -1.73, "lower_mark_eV": -5.1, "upper_mark_eV": -0.2}, "Cu 3d": {"electrons_per_atom": 9.7, "centre_eV": -3.19, "lower_mark_eV": -3.7, "upper_mark_eV": -2.7}, "Zn 3d": {"electrons_per_atom": 9.9, "centre_eV": -7.29, "lower_mark_eV": -7.6, "upper_mark_eV": -7.1}}, "states_at_the_fermi_level_per_eV_per_atom": 0.71, "mean_states_per_eV_per_atom_in_ranges_from_the_fermi_level": {"−1.5 to 0 eV": 0.6, "−0.3 to 0 eV": 0.7, "0 to 0.3 eV": 0.63, "0 to 1.5 eV": 0.73}, "shares_at_the_fermi_level_percent": {"Y 4d": 62, "Cu 3d": 3, "Zn 3d": 1, "the rest": 34}, "states_at_the_fermi_level_per_eV_per_atom_of_its_element": {"Y 4d": 1.1, "Cu 3d": 0.1, "Zn 3d": 0.013}}, "structure": {"cell": {"a": 9.867, "b": 4.417, "c": 10.554, "beta": 116.75}, "sites": [["Y", "4i", 0.0163, 0, 0.336], ["Y", "4i", 0.2, 0, 0.112], ["Cu", "4i", 0.2733, 0, 0.651], ["Zn", "4i", 0.3547, 0, 0.4364], ["Zn", "4i", 0.4963, 0, 0.1166]], "relaxed_in": "r²SCAN", "starting_structure": "a calculated one from the Alexandria database"}, "ground_state": {"method": "r²SCAN", "program": "our DFT code", "energy_above_hull_meV_per_atom": 28, "magnetic_order": "none"}, "notes_on_the_results": {"notes": ["Within 1.5 eV of the Fermi level the density of states, per eV and atom and averaged over about 0.1 eV, is highest (0.98) at +0.80 eV. It stays above half of that from −0.97 to +1.43 eV. Within 1.5 eV of the Fermi level it is lowest (0.35) at −1.40 eV."]}, "run_times": {"this_property": ["Our DFT code, r²SCAN single point with density of states (10 atoms, 9×9×9 k-mesh, 17×17×17 k-mesh for the density of states): 1.8 min on 16 vCPUs (AMD EPYC)."]}}